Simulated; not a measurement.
{"formula": "Na2HfSi2O7", "space_group": "P-1", "property": "point defect", "of": {"defect": "O vacancy", "site": ["O", "2i", 0.3218, 0.7849, 0.0438]}, "method": {"name": "r²SCAN supercell at one k-point, searched from several starting structures in PBEsol, corrected for its size, and set against HSE06's band edges", "program": "VASP 6.6.1, with our DFT code for the band edges and the permittivity, and pydefect 0.10.1 for the correction", "known_error": "Seven anion vacancies' levels were 0.6 eV from measured ones on average; formation energies were 0.5 eV off for Schottky and Frenkel pairs, nearly all in halides, and a like calculation of neutral oxygen vacancies was 0.8 eV off."}, "notes": ["The remaining notes are on the crystal's structure and ground state.", "The gap in r²SCAN is typically 20 to 30% too narrow, by our tests."], "caution": "Some of these results are doubtful; see the notes after them.", "structure": {"cell": {"a": 5.43, "b": 6.558, "c": 8.839, "alpha": 70.98, "beta": 87.72, "gamma": 86.04}, "sites": [["Na", "2i", 0.2399, 0.3875, 0.1057], ["Na", "2i", 0.2604, 0.1539, 0.5072], ["Hf", "2i", 0.2783, 0.7925, 0.2725], ["Si", "2i", 0.1867, 0.5606, 0.6643], ["Si", "2i", 0.2737, 0.8516, 0.8549], ["O", "2i", 0.0363, 0.0092, 0.7863], ["O", "2i", 0.0978, 0.5062, 0.326], ["O", "2i", 0.2196, 0.6139, 0.8348], ["O", "2i", 0.2167, 0.7804, 0.5138], ["O", "2i", 0.3218, 0.7849, 0.0438], ["O", "2i", 0.3879, 0.3713, 0.6627], ["O", "2i", 0.4738, 0.0701, 0.2463]], "relaxed_in": "r²SCAN", "starting_structure": "a calculated one from the Materials Cloud three-dimensional crystals database, as copied in the data set Massive Atomic Diversity"}, "values": {"host_band_gap_eV": 6.48, "stable_charges": null, "transition_levels": [{"charges": "+2/0", "above_valence_band_eV": 3.43, "below_conduction_band_eV": 3.05}, {"charges": "0/-1", "above_valence_band_eV": 6.12, "below_conduction_band_eV": 0.36}, {"charges": "-1/-2", "above_valence_band_eV": null, "below_conduction_band_eV": null}], "formation_energy_with_fermi_level_at_valence_band_top_eV": {"+2": -5.52, "+1": -1.67, "0": 1.33, "-1": 7.45, "-2": null}, "formation_energy_with_fermi_level_in_mid_gap_eV": 0.95, "growth_for_these_energies": {"favours_the_defect": "most", "chemical_potentials_from_elements_at_0_K_eV": {"O": -4.71}, "in_equilibrium_with": ["elemental Si", "solid Na₄Hf₂Si₃O₁₂ from the Materials Project"]}, "opposite_growth": {"chemical_potentials_from_elements_at_0_K_eV": {"O": -1.1}, "in_equilibrium_with": ["O₂ gas at 1000 K and 1 bar"], "adds_to_formation_energy_eV": 3.61}, "unpaired_electrons": {"+2": 0, "0": 0, "-1": 1, "-2": 0}, "capture_of_a_carrier": {"charge_before": 1, "captures": "electron", "zero_phonon_line_eV": 3.48, "relaxation_energy_eV": 1.72, "mean_phonon_energy_meV": 65, "huang_rhys_factor": 26.4, "classical_barrier_to_nonradiative_capture_eV": 0.45, "emission_peak_if_radiative_eV": 1.75, "emission_width_at_300_K_eV": 0.86}}, "ground_state": {"method": "r²SCAN", "program": "our DFT code", "energy_above_hull_meV_per_atom": 0, "magnetic_order": "none"}, "notes_on_the_results": {"notes": ["Charges from +2 to −4 were calculated, in a supercell of 96 atoms whose images lie 10.6 Å apart. There, at one mean-value k-point, away from Γ, VASP relaxed 17 defect structures with PBEsol, and then, with r²SCAN, the best at each charge that the defect held. A relaxation stops, often at its first step in the second functional, once it is predicted to gain under 4 meV more in the first or 8 meV in the second, and that gain is counted. One that runs out of steps may have up to 50 meV left. The size correction (after Kumagai and Oba) uses a static permittivity of 8.0 to 12.0 by axis. Of three sites it is on the one that is lowest at a charge of +2, by 0.18 and 0.38 eV in PBEsol. Its other charges were started only there, and on another site its levels may differ. Of the seven sites that O has, only three were calculated.", "Aligned by the mean electrostatic potential, HSE06's valence-band top lies 0.79 eV below r²SCAN's, and its conduction-band bottom 0.27 eV above r²SCAN's, whose gap is 5.41 eV with the supercell's settings. These values leave out spin–orbit coupling, which hardly changes the ground state's gap. Unless it is said below, a deep level stays put while those edges move, so its depth changes by that edge's shift.", "The level (+2/0) takes more than one electron at once (negative U), and there the charge +1 lies 0.43 eV higher.", "At a charge of +2, one Si atom nearby moves 1.1 Å away from the site, and then has 4 O at 1.57 to 1.75 Å. At a charge of 0, its nearest Si (at first 1.61 Å away) moves about 0.3 Å inwards. At a charge of −1, with one unpaired electron and 77% of the atoms' spin on one Hf, its nearest Si (at first 1.61 Å away) moves about 0.35 Å inwards. At a charge of −3, with one unpaired electron and 65% of the atoms' spin on one Hf, one Si atom nearby moves 1.1 Å towards the site, and then has 3 O at 1.69 Å.", "At a charge of −2 it or the atoms near it can rearrange, but the best such structure that was found misses being stable by 0.25 eV where it comes nearest: one Si atom nearby moves 1.0 Å, and then has 2 O at 1.72 Å.", "At a charge of +1 the defect can capture an electron from the conduction-band bottom, which frees 3.48 eV. The atoms then move, by 4.2 amu^½ Å in mass-weighted distance, and give 1.72 eV to phonons, so the emission peaks at 1.75 eV. Of that relaxation, 0.47 eV is the correction for the cell's size, mostly for the ions' polarisation beyond it. The motion and its forces are only those within the cell. By the forces that set off that motion, the phonons' mean energy is 65 meV, and so the Huang–Rhys factor is 26. That makes the band 0.79 eV wide at half its height in the cold, and 0.86 eV at 300 K. The two states' parabolas cross 0.45 eV up, which is the classical barrier to capture without light. Any error in HSE06's gap passes into these energies. This capture is at the level (+1/0), 3.00 eV above the valence-band top and 3.48 eV below the conduction-band bottom. That isn't among the levels above, since the state at a charge of +1 misses being stable by 0.43 eV where it comes nearest. In that state, with one unpaired electron and 43% of the atoms' spin on one Si, its nearest Si (at first 1.61 Å away) moves by under 0.05 Å on average. Stiff modes rule the phonons' mean energy, so the Huang–Rhys factor is a lower bound. The electron is taken from its band's edge, though by this method it first traps itself in this crystal, by perhaps 0.18 eV, which would lower the zero-phonon line by as much. In our tests in GaN, this method's emission peaks were 0.15 to 0.9 eV too low.", "At a charge of −3 the defect has more electrons than its kind usually holds. The extra electrons may be trapped on the host's atoms beside it, and no run shows whether they would be lower if trapped far away.", "At a charge of −3, but for the move of the conduction-band bottom to HSE06's, electrons are bound hardly more deeply than in the perfect crystal, if at all, and may lie on the host. So that charge isn't counted. The closed shell at a charge of −2 came out unstable beside a stable open one, from whose structure it wasn't started. So a lower form or spin of it may have been missed, and its energy and levels aren't settled. Whether a charge more negative than −2 is stable isn't known, since that turns on an energy that this method can't give.", "These numbers aren't settled, and are only for information. The charges that came out stable are +2, 0, −1 and −3. With the Fermi level at the valence-band top, the formation energy came out at 13.87 eV at a charge of −2, 19.79 eV at −3 and 26.53 eV at −4. Counted from the valence-band top, the runs put the level (−1/−3) at 6.17 eV.", "O₂ is taken as no richer than at 1000 K and 1 bar, and all else is at 0 K. With the Fermi level less than 2.76 eV above the valence-band top its energy is below zero, so it would form until it had pushed the Fermi level back.", "Only the nearest neighbours are listed, so longer bonds may be left out. HSE06 often makes so wide a gap too narrow, by a few tenths of an eV or, in the widest, by over 2 eV, so levels may lie further from one edge or both than is given, and one just inside the true gap may be missed. The edges' error also passes into the formation energies of charged states, and of those with a shallow or localised carrier."]}, "run_times": {"this_property": ["Our DFT code, r²SCAN single point (24 atoms, 45 k-points): 7 s on 16 vCPUs (AMD EPYC).", "Our DFT code, HSE06 single point (24 atoms, 18 k-points): 53 s on 16 vCPUs (AMD EPYC).", "Our DFT code, r²SCAN single point with band energies (24 atoms, 72 k-points, bands at 4 k-points): 9 s on 16 vCPUs (AMD EPYC).", "Our DFT code, r²SCAN DFPT Γ-point phonons, permittivity and Born charges with their ground state (24 atoms, 45 k-points, further k-points of its own for the field's response): 70 s on 16 vCPUs (AMD EPYC).", "pydefect, finite-size charge corrections, 21 runs: 2 to 3 s each on 4 vCPUs, summing to 50 s.", "Its runs, timed or not, include those on the perfect crystal, and any on an element, but not those behind its hull of competing phases."]}}